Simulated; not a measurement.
{"formula": "Sn2AsSe", "space_group": "R-3m", "property": "optical response and colour of a metal", "method": {"name": "r²SCAN+rVV10", "program": "dft", "known_error": "In our tests on 21 metals, its reflectance near 633 nm missed the measured one by 4 percentage points in the median, but by 19 to 28 in copper, TiN and AuAl₂, and in an earlier test by 38 in VN."}, "notes": ["The spectrum is that of independent particles, without local fields or spin–orbit coupling. The free electrons' damping isn't calculated, but taken as 0.1 eV. The transitions between bands are smeared by 0.1 eV, and their lifetimes, which would smooth peaks and dips, are left out.", "A reflectance is a flat surface's at normal incidence, and the colour is that of its mirror reflection in daylight. They and ε are means over polarisations. The film is free-standing and has that mean ε, and the sunlight is AM1.5G. The sphere is far smaller than the wavelength, and a value for a range is a mean over photon energy. The dip is the lowest clear local minimum from 390 to 750 nm, and its place is only rough.", "The lowest plasmon is taken as the first energy at which ε₁ rises through zero with an ε₂ under 2, or under 5 if that zero is sharp. The strongest peak of energy loss can lie far higher."], "values": {"unscreened_plasma_energy_of_free_electrons_eV": 6.13, "least_unscreened_plasma_energy_over_polarisations_eV": 5.88, "polarisation_of_plasmon_and_onset": "none, as they are those of the mean ε", "lowest_plasmon_eV": 1.12, "interband_onset_eV": null, "width_of_clear_window_above_plasmon_eV": 0.02, "reflectance_percent": {"450 nm": 65, "550 nm": 74, "633 nm": 69, "650 nm": 68}, "permittivity_at_633_nm": {"ε1": 3.1, "ε2": 61}, "dip_in_reflectance": {"wavelength_nm": 460, "reflectance_percent": 65}, "interband_ε2": {"0.5 eV": 11, "0.75 eV": 2.5, "1 eV": 1.0, "1.25 eV": 2.3, "1.5 eV": 17, "2 eV": 60, "3 eV": 20, "5 eV": 3.5}, "colour_CIELAB": {"L*": 88, "a*": -3, "b*": 5, "C*": 6}, "sunlight_absorbed_by_an_opaque_piece_percent": 35, "daylight_through_a_10_nm_film_percent": 8, "width_of_hyperbolic_range_eV": 0.0, "absorption_of_a_small_sphere_in_water_um2_per_um3": {"400 to 700 nm": 8.2, "700 to 1350 nm": 4.8}, "mean_interband_ε2_from_800_to_2500_nm": 4.8}, "structure": {"cell": {"a": 4.116, "c": 20.321}, "sites": [["Sn", "6c", 0, 0, 0.2547], ["As", "3a", 0, 0, 0], ["Se", "3b", 0, 0, 0.5]], "relaxed_in": "r²SCAN+rVV10", "starting_structure": "a calculated one from the Alexandria database"}, "ground_state": {"method": "r²SCAN+rVV10", "program": "dft", "energy_above_hull_meV_per_atom": 56, "magnetic_order": "none"}, "notes_on_the_results": {"notes": ["The free electrons' plasma energy is 6.13 eV (6.2 across c and 5.9 along c). With the transitions between bands, the lowest plasmon lies at 1.12 eV, where the mean ε₁ rises through zero and ε₂, with the free electrons' part, is 3.6. With such a loss a zero counts only if its width is under a fifth of its energy, and this one's width is 0.08 eV, which depends on the assumed damping. By axis, the lowest plasmons are: 1.14 eV across c and 1.07 eV along c.", "Up to 8 eV, the mean ε₂ of the transitions between bands has local peaks of 60 at 1.9 eV and 4.4 at 5.9 eV. It is already over 1 at 0.3 eV, the lowest energy that is looked at, so no onset is given. It stays under 1 from the plasmon up to 1.13 eV, which is a clear window of 0.02 eV, less than the transitions are smeared by.", "Between 0.5 and 5 eV, a small sphere of it in water absorbs with its most prominent peak at 1.10 eV, where its cross-section for each volume is 23 μm² per μm³ and ε is −3.7 + 3.9i for the polarisation that absorbs most. By 5 eV that cross-section has risen further, to 139. The sphere's plasmon needs ε₁ near −3.5 and a small ε₂.", "From 1.07 eV to 1.13 eV, ε₁ is negative for one polarisation and positive for another. But to count as hyperbolic it has to be larger in size than ε₂ in both, and no such range is 0.05 eV wide. Within that stretch it comes nearest at 1.10 eV, where ε is −3.7 + 3.9i across c and 2.9 + 3.4i along c."]}, "run_times": {"this_property": ["r²SCAN+rVV10 single point with independent-particle optics (4 atoms, 784 k-points, 59 bands, k·p interpolation between the k-points): 24 s on 4 vCPUs (AMD EPYC)."]}}